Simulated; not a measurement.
{"formula": "GeF2", "space_group": "Pnma", "property": "surface energy and band edges", "of": {"face": "(2 1 1)", "termination": "half a plane of F, with F at 0.45 Å beneath it as cut"}, "method": {"name": "r²SCAN+rVV10 on a slab, with HSE06 for the band edges that are marked so", "program": "dft", "known_error": "In our tests on ten faces, ionisation energies were on average 0.4 eV off in HSE06 and 0.8 in r²SCAN, and up to 1.1 and 1.7 too low (MgO), and seven faces' affinities 0.3 and 0.4 eV off on average, and up to 0.9 and 1.2; the surface energy is untested."}, "notes": ["The cut parts groups that share a corner in the crystal, and leaves the bridging F on only one of them. Such a face may bond again in a way that wasn't found, and lie much lower.", "The band edges are the crystal's own, and leave out the face's states in the gap.", "Layers, chains or molecules can stay where the learned potential left them, with forces under the limit, so the outer atoms' moves are unsure.", "The cut leaves half of one plane on each side, and a face that ends in a whole plane can have very different values.", "The cut breaks 5.6 Ge–F (1.96 Å) bonds per nm², for the two new faces together.", "The slab is bare and stoichiometric. A learned potential (PET-OMat) chose its cut and starting positions, from which r²SCAN+rVV10 relaxed it, with its middle held. A reconstruction may have been missed.", "The remaining notes are on the crystal's structure and ground state.", "The gap of a halide in r²SCAN+rVV10 is typically 25 to 35% too narrow, by our tests."], "caution": "Some of these results are doubtful; see the notes after them.", "values": {"surface_energy_J_per_m2": null, "ionisation_energy_eV": 7.21, "electron_affinity_eV": 2.74, "ionisation_energy_hse06_eV": 7.56, "electron_affinity_hse06_eV": 2.35, "gap_at_face_eV": 4.37, "filled_surface_states_above_valence_top_eV": 0.1, "tensile_surface_stress_averaged_over_directions_N_per_m": 0.1, "outer_atoms_move_out_from_slab_middle_A": {"F": {"least": -0.39, "greatest": -0.28}}}, "structure": {"cell": {"a": 8.271, "b": 5.224, "c": 4.285}, "sites": [["Ge", "4c", 0.1131, 0.25, 0.2612], ["F", "4a", 0, 0, 0], ["F", "4c", 0.2781, 0.25, 0.9819]], "relaxed_in": "r²SCAN+rVV10", "starting_structure": "a calculated one from the Materials Project", "slab": {"atoms": 144, "thickness_A": 15.5, "surface_cell": {"a": 10.68, "b": 13.51, "gamma": 82.9}}}, "ground_state": {"method": "r²SCAN+rVV10", "program": "dft", "energy_above_hull_meV_per_atom": 28, "magnetic_order": "none"}, "notes_on_the_results": {"notes": ["Relaxed in a learned potential, the crystal would itself distort in this face's cell. That may have lowered the surface energy by up to 0.04 J/m², so it isn't given as a value. The slab's free planes may have distorted too, so its other values are less sure.", "Relaxing forms new Ge–F bonds of 1.95 Å in place of severed ones.", "It moves F atoms by up to 1.3 Å, so the values are of a face that has rearranged, and may no longer end as it was cut.", "The gap at the face isn't converged with thickness: a thinner slab's is at most 3.95 eV.", "Another cut of this face, which the learned potential puts about as low or lower, wasn't calculated to the end or failed a check.", "The remaining notes are on the crystal's structure and ground state.", "Another structure of this formula, a measured one (COD 1528938) in space group P2_12_12_1, lies 7 meV per atom below the crystal."]}, "run_times": {"this_property": ["The learned potential PET-OMat, first guess at the structure, which DFT may not use (12 atoms): 12 s on 4 vCPUs (AMD EPYC).", "The learned potential PET-OMat, screening and relaxations of candidate slabs, 4 runs (at most 128 atoms): from 87 s (1 face) to 10 min (12 faces) on 16 vCPUs, summing to 22 min.", "r²SCAN+rVV10 relaxation in a fixed cell, 10 runs (cell with vacuum): from 29 s (36 atoms, 8 k-points, 8 steps) to 4.0 min (144 atoms, 4 k-points, 12 steps) on 16 vCPUs (AMD EPYC), summing to 15 min.", "r²SCAN+rVV10 single point, 14 runs (cell with vacuum): from 13 s (60 atoms, 3 k-points) to 2.4 min (192 atoms, 6 k-points) on 16 vCPUs (AMD EPYC), summing to 9.6 min.", "r²SCAN+rVV10 single point, 6 runs: from 8 s (12 atoms, 90 k-points) to 31 s (36 atoms, 6 k-points, cell with vacuum) on 4 vCPUs (AMD EPYC), summing to 1.7 min.", "r²SCAN+rVV10 single point with band energies, 5 runs (cell with vacuum): from 70 s (60 atoms, 15 k-points, bands at 21 k-points) to 4.4 min (192 atoms, 6 k-points, bands at 17 k-points) on 16 vCPUs (AMD EPYC), summing to 12 min.", "r²SCAN+rVV10 single point with band energies, 2 runs (12 atoms, bands at 1 k-point): 7 s (54 k-points) and 8 s (32 k-points) on 4 vCPUs (AMD EPYC).", "HSE06 single point with band energies (12 atoms, 32 k-points, bands at 2 k-points): 13 s on 16 vCPUs (AMD EPYC).", "HSE06 single point, 4 runs (cell with vacuum): from 54 s (36 atoms, 6 k-points) to 1.9 min (96 atoms, 2 k-points) on 16 vCPUs (AMD EPYC), summing to 5.3 min.", "Together these used 17 vCPU-hours.", "These runs were for 5 cuts of its faces together."]}}